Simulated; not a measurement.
{"formula": "C7H8AuBrN2", "space_group": "P-1", "property": "effective masses", "method": {"name": "r²SCAN+rVV10 without spin–orbit coupling or phonons, as the bare bands' conductivity masses, averaged over each edge's carriers at 300 K", "program": "The DFT code and BoltzTraP2 26.3.1"}, "notes": ["A carrier's mass is the harmonic mean over directions.", "The distance to the next band is the least at one k-point, among the states within 0.1 eV of the edge.", "Spin–orbit coupling on its heavy atoms can change the masses markedly.", "Coordinates of k are in the reciprocal axes of the conventional cell.", "The remaining notes are on the crystal's structure and ground state.", "In a crystal of molecules, the gap in r²SCAN+rVV10 was typically 35 to 45% narrower than by G₀W₀ in our tests.", "With spin–orbit coupling a gap in r²SCAN+rVV10 is usually too narrow, so it needn't be nearer the real one than the gap without."], "caution": "Some of these results are doubtful; see the notes after them.", "values": {"electron_mass_mₑ": 1.3, "electron_masses_by_direction_mₑ": {"at 8° from b": 0.75, "at 9° from the normal to the bc plane": 1.5, "at 13° from c": 3.9}, "electron_density_of_states_mass_mₑ": 1.5, "effective_density_of_conduction_states_at_300_K_per_cm3": 4.7e+19, "conduction_bottom_at": "zone-boundary point k = (0, 0, 0.5)", "distance_to_the_next_conduction_band_eV": 1.0, "hole_mass_mₑ": 7.5, "hole_masses_by_direction_mₑ": {"at 6° from [01−1]": 4.2, "at 5° from the normal to the bc plane": 7.8, "at 13° from [011]": 28}, "hole_density_of_states_mass_mₑ": 9.4, "effective_density_of_valence_states_at_300_K_per_cm3": 7.2e+20, "valence_top_at": "Γ", "distance_to_the_next_valence_band_eV": 0.05}, "structure": {"cell": {"a": 7.273, "b": 7.769, "c": 8.986, "alpha": 100.23, "beta": 104.01, "gamma": 115.12}, "sites": [["N", "2i", 0.0138, 0.125, 0.3716], ["N", "2i", 0.1824, 0.0268, 0.2426], ["H", "2i", 0.0888, 0.6672, 0.5742], ["H", "2i", 0.093, 0.1962, 0.9679], ["H", "2i", 0.1603, 0.8549, 0.4781], ["H", "2i", 0.1139, 0.3419, 0.5899], ["H", "2i", 0.282, 0.8769, 0.0947], ["H", "2i", 0.3108, 0.0682, 0.8029], ["H", "2i", 0.307, 0.5466, 0.9112], ["H", "2i", 0.457, 0.9932, 0.2984], ["Au", "2i", 0.4937, 0.325, 0.5657], ["C", "2i", 0.0335, 0.7566, 0.5153], ["C", "2i", 0.0346, 0.0836, 0.853], ["C", "2i", 0.1405, 0.0207, 0.7713], ["C", "2i", 0.2142, 0.1558, 0.3817], ["C", "2i", 0.3569, 0.0134, 0.1978], ["C", "2i", 0.4032, 0.6698, 0.877], ["C", "2i", 0.4883, 0.1878, 0.1579], ["Br", "2i", 0.1673, 0.5107, 0.2036]], "relaxed_in": "r²SCAN+rVV10", "starting_structure": "a measured one from the Crystallography Open Database"}, "ground_state": {"method": "r²SCAN+rVV10", "program": "dft", "energy_above_hull_meV_per_atom": 343, "magnetic_order": "none"}, "notes_on_the_results": {"on_the_method": {"known_error": "We have no test on crystals of molecules or on bands as narrow as its holes', whose masses depend strongly on the functional, and whose real carriers often hop as small polarons."}}, "run_times": {"this_property": ["r²SCAN+rVV10 single point with band energies, 6 runs (38 atoms, 36 k-points): from 5 s (bands at 1 k-point) to 22 s (bands at 320 k-points) on 16 vCPUs (AMD EPYC), summing to 91 s.", "BoltzTraP2, band interpolation and Boltzmann transport (38 atoms, 4 bands, 586 irreducible k-points): 7 s on 4 vCPUs (AMD EPYC).", "Together these used 25 vCPU-minutes."]}}